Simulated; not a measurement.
{"formula": "FeNbTe2", "space_group": "Pmna", "property": "magnetic ground state among collinear orders", "method": {"name": "r²SCAN+rVV10", "program": "dft", "known_error": "On metals of V to Ni other than oxides and halides in our tests, it told rightly whether a magnet has a net moment or is an antiferromagnet in 82 of 96, made strong magnets' net moments 14% too large on average, and gave moments to 13 of 22 that have no magnetic order. Its competing phases and elements may have used one too. Put on one zero, their energies agreed within 0.13 meV per atom in nine of ten, but about one magnetic run in fifty ended in another state."}, "notes": ["The moments are spins alone, and a site's is that within a sphere whose radius is about 0.4 of its atom's shortest bond.", "The values with spin–orbit coupling rest on a further run, with no atom moved and the spins started along c. All the others leave it out.", "Moments that are too large can reverse the polarisation's sign, as they do in iron.", "A measured crystal that otherwise matches it is reported with a distortion to a lower symmetry, which the calculated one lacks.", "In our tests, without rVV10, r²SCAN made most magnetic metals' net moments too large, a few by over half. A weak moment can be several times too large, and even a large one may not be real.", "r²SCAN puts the magnetic metals Cr, Fe and Co too low in energy beside many of their compounds, so this crystal's energy above the hull may be too high."], "caution": "Some of these results are doubtful; see the notes after them.", "structure": {"cell": {"a": 8.044, "b": 7.4, "c": 6.338}, "sites": [["Fe", "4h", 0, 0.1149, 0.1346], ["Nb", "4e", 0.2968, 0, 0], ["Te", "4g", 0.25, 0.3163, 0.25], ["Te", "4h", 0, 0.2262, 0.7428]], "relaxed_in": "r²SCAN+rVV10", "starting_structure": "a calculated one from the Materials Project"}, "values": {"magnetic_order": "ferrimagnetic", "kind_of_order_is_decided_in_this_method": false, "net_moment_μB_per_formula_unit": 2.07, "magnetisation_T": 0.26, "site_moments_μB": {"Fe": 2.52, "Nb": -0.37}, "spin_polarisation_at_fermi_level_percent": -16, "with_spin_orbit": {"sizes_of_spin_moments_μB": {"Fe": 2.52, "Nb": 0.35}, "net_spin_moment_μB_per_formula_unit": 2.1}, "without_it_on_the_same_k_points": {"sizes_of_spin_moments_μB": {"Fe": 2.52, "Nb": 0.35}, "net_spin_moment_μB_per_formula_unit": 2.1}, "list_of_orders": [{"order": "spins opposed in none of the Fe–Fe pairs at 2.41 Å, none at 4.28 Å, none at 4.93 Å and all at 5.96 Å", "energy_meV_per_magnetic_atom": -0.1}, {"order": "parallel spins on Fe with Nb opposed", "energy_meV_per_magnetic_atom": 0}, {"order": "spins opposed in none of the Fe–Fe pairs at 2.41 Å, half at 4.28 Å, all at 4.93 Å and all at 5.96 Å (0.2 μB on Nb)", "energy_meV_per_magnetic_atom": 76}, {"order": "spins opposed in none of the Fe–Fe pairs at 2.41 Å, half at 4.28 Å, all at 4.93 Å and none at 5.96 Å (0.2 μB on Nb)", "energy_meV_per_magnetic_atom": 80}, {"order": "spins opposed in all of the Fe–Fe pairs at 2.41 Å, none at 4.28 Å, all at 4.93 Å and none at 5.96 Å (no moment on Nb)", "energy_meV_per_magnetic_atom": 151}]}, "ground_state": {"method": "r²SCAN+rVV10", "program": "dft", "energy_above_hull_meV_per_atom": 63}, "notes_on_the_results": {"notes": ["By their coarse meshes of k-points, the list's energies can be several meV off.", "The polarisation is averaged over about 0.1 eV, and is negative since it favours the minority spin.", "Another structure of this formula, a measured one (COD 7132970) in space group P2_1/c, lies 13 meV per atom below the crystal.", "The magnetic order is undecided, since the lowest states are too close to rank with confidence. One of them has opposed spins and no net moment, and the values are for another.", "This is the lowest state found from 19 collinear starts. The list's distances and energies, per Fe, are from rougher runs with fewer k-points, on the structure relaxed from parallel spins. The differences below zero are too small for those runs to tell, and weren't followed up. The list leaves out further states, from +101 up."]}}